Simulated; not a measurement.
{"formula": "Zr6SiBi2", "space_group": "P-62m", "property": "optical response and colour of a metal", "method": {"name": "r²SCAN", "program": "dft", "known_error": "In our tests on 21 metals, its reflectance near 633 nm missed the measured one by 4 percentage points in the median, but by 19 to 28 in copper, TiN and AuAl₂, and in an earlier test by 38 in VN."}, "notes": ["The spectrum is that of independent particles, without local fields or spin–orbit coupling. The free electrons' damping isn't calculated, but taken as 0.1 eV. The transitions between bands are smeared by 0.1 eV, and their lifetimes, which would smooth peaks and dips, are left out.", "A reflectance is a flat surface's at normal incidence, and the colour is that of its mirror reflection in daylight. They and ε are means over polarisations. The film is free-standing and has that mean ε, and the sunlight is AM1.5G. The sphere is far smaller than the wavelength, and a value for a range is a mean over photon energy. The dip is the lowest clear local minimum from 390 to 750 nm, and its place is only rough.", "The lowest plasmon is taken as the first energy at which ε₁ rises through zero with an ε₂ under 2, or under 5 if that zero is sharp. The strongest peak of energy loss can lie far higher. Over 8 eV ε₁ often grazes zero, so the plasmon can be many eV wide, and another zero could have counted. Its energy hasn't been tested against measurement."], "values": {"unscreened_plasma_energy_of_free_electrons_eV": 1.8, "least_unscreened_plasma_energy_over_polarisations_eV": 1.75, "polarisation_of_plasmon_and_onset": "none, as they are those of the mean ε", "lowest_plasmon_eV": 16.7, "interband_onset_eV": null, "reflectance_percent": {"450 nm": 34, "550 nm": 54, "633 nm": 61, "650 nm": 60}, "permittivity_at_633_nm": {"ε1": -4.1, "ε2": 25}, "dip_in_reflectance": {"wavelength_nm": 460, "reflectance_percent": 34}, "interband_ε2": {"0.5 eV": 27, "0.75 eV": 33, "1 eV": 34, "1.25 eV": 38, "1.5 eV": 31, "2 eV": 24, "3 eV": 13, "5 eV": 8.5}, "plasmonic_quality_−ε1/ε2_at_633_nm": 0.16, "colour_CIELAB": {"L*": 78, "a*": 3, "b*": 19, "C*": 20}, "sunlight_absorbed_by_an_opaque_piece_percent": 46, "daylight_through_a_10_nm_film_percent": 30, "width_of_hyperbolic_range_eV": 0.0, "absorption_of_a_small_sphere_in_water_um2_per_um3": {"400 to 700 nm": 15, "700 to 1350 nm": 3.6}, "mean_interband_ε2_from_800_to_2500_nm": 34}, "structure": {"cell": {"a": 7.664, "c": 3.984}, "sites": [["Zr", "3f", 0.3873, 0, 0], ["Zr", "3g", 0.7633, 0, 0.5], ["Si", "1a", 0, 0, 0], ["Bi", "2d", "1/3", "2/3", 0.5]], "relaxed_in": "r²SCAN", "starting_structure": "a guess, made by putting other elements into another crystal's structure, and relaxing or resizing it with learned potentials"}, "ground_state": {"method": "r²SCAN", "program": "dft", "energy_above_hull_meV_per_atom": 0, "magnetic_order": "none"}, "notes_on_the_results": {"notes": ["The free electrons' plasma energy is 1.80 eV (1.7 across c and 1.9 along c). The mean ε₁ first rises through zero at 0.21 eV, but with an ε₂ of 78 that is too damped to count as a plasmon. The lowest zero that is sharp, or has little loss, is the plasmon at 16.70 eV.", "Up to 8 eV, the mean ε₂ of the transitions between bands has local peaks of 38 at 1.3 eV, 17 at 3.7 eV and 11 at 6.4 eV. It is already over 1 at 0.3 eV, the lowest energy that is looked at, so no onset is given. A clear window, in which it stays under 1 just above the plasmon, is looked for only where the plasmon lies under 5 eV.", "At 633 nm, depending on the polarisation, it reflects 62% across c and 57% along c, a contrast of 5 points.", "Between 0.5 and 5 eV, a small sphere of it in water absorbs with its most prominent peak at 2.44 eV, where its cross-section for each volume is 23 μm² per μm³ and ε is −0.83 + 9.2i for the polarisation that absorbs most. By 5 eV that cross-section has risen further, to 50. The sphere's plasmon needs ε₁ near −3.5 and a small ε₂.", "From 4.67 eV to 5.25 eV, ε₁ is negative for one polarisation and positive for another, and that is the widest of several such stretches. But to count as hyperbolic it has to be larger in size than ε₂ in both, and no such range is 0.05 eV wide. Within that stretch it comes nearest at 4.87 eV, where ε is 0.98 + 8.4i across c and −0.94 + 8.2i along c."]}, "run_times": {"this_property": ["r²SCAN single point with independent-particle optics (9 atoms, 396 k-points, 88 empty bands): 23 min on 4 vCPUs (AMD EPYC)."]}}